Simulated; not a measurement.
{"formula": "SrCo3O(PO4)3", "space_group": "P2_1/m", "property": "refractive index and optical absorption", "method": {"name": "r²SCAN+U by independent particles, moved to HSE06's gap, without excitons, local fields, phonons or spin–orbit coupling", "program": "dft", "known_error": "We have no test on magnets, and in our tests on 54 other crystals with direct gaps over 1.2 eV, it missed the refractive index measured below the gap by 3% on average."}, "notes": ["The onsets share the error of HSE06's gap. In our tests on 44 magnetic insulators of 3d metals, HSE06 missed the measured gap, mostly an edge of absorption, by 0.7 eV on average, and was usually too wide.", "The remaining notes are on the crystal's structure and ground state.", "In our tests on oxides, the gap in r²SCAN with a U missed measured ones by 0.5 eV on average, and was about as often too wide as too narrow.", "r²SCAN+U can choose the wrong magnetic order, or give one to a crystal that really has none."], "caution": "Some of these results are doubtful; see the notes after them.", "values": {"refractive_index_at_long_wavelengths": 1.99, "electronic_permittivity": 3.95, "refractive_index_at_589_nm": 2.16, "refractive_index_at_589_nm_by_polarisation": {"at 34° from c": 2.07, "at 48° from a": 2.16, "at 21° from b": 2.25}, "birefringence_at_long_wavelengths": 0.073, "birefringence_at_589_nm": 0.178, "abbe_number": null, "onset_of_direct_absorption_at_1_per_μm_eV": 2.41, "onset_above_band_gap_eV": 0.03, "onset_of_direct_absorption_at_10_per_μm_eV": 2.77, "direct_absorption_at_589_nm_per_μm": 0, "efficiency_of_an_ideal_solar_cell_0.5_μm_thick_by_direct_absorption_percent": 14.0}, "structure": {"cell": {"a": 7.339, "b": 6.358, "c": 10.309, "beta": 99.38}, "sites": [["Sr", "2e", 0.3172, 0.25, 0.7956], ["Co", "2a", 0, 0, 0], ["Co", "2e", 0.3448, 0.25, 0.1977], ["Co", "2e", 0.7895, 0.25, 0.439], ["P", "2e", 0.2174, 0.25, 0.4775], ["P", "2e", 0.6854, 0.25, 0.1096], ["P", "2e", 0.7481, 0.25, 0.7611], ["O", "2e", 0.0226, 0.25, 0.3929], ["O", "2e", 0.116, 0.25, 0.0852], ["O", "2e", 0.3585, 0.25, 0.3842], ["O", "2e", 0.4862, 0.25, 0.0378], ["O", "2e", 0.6555, 0.25, 0.2546], ["O", "2e", 0.7869, 0.25, 0.6196], ["O", "2e", 0.9358, 0.25, 0.8539], ["O", "4f", 0.2088, 0.5514, 0.9182], ["O", "4f", 0.2447, 0.0601, 0.5713], ["O", "4f", 0.3693, 0.5609, 0.2099]], "relaxed_in": "r²SCAN+U (U = 2.3 eV on Co)", "starting_structure": "a guess, made by putting other elements into a known structure and scaling its cell"}, "ground_state": {"method": "r²SCAN+U", "program": "dft", "energy_above_hull_meV_per_atom": 49, "magnetic_order": "antiferromagnetic", "kind_of_order_is_decided_in_this_method": false}, "notes_on_the_results": {"notes": ["Every transition is moved up by 1.39 eV, which makes the least direct gap 2.39 eV, as in HSE06. That is also its band gap, to within 0.02 eV.", "The transition across r²SCAN+U's least direct gap is forbidden or nearly so: its Kane energy 2|p|²/m is under 0.01 eV. No transition at that point up to 3.0 eV higher has a mean Kane energy of 1 eV.", "Some polarisation reaches 1 per μm at 2.40 eV, and at 2.71 eV all of them do, a spread of 0.31 eV. The first polarisation lies at 46° from b and the last at 24° from c, 78° apart.", "Up to 9 eV, the mean ε₂, smoothed by 0.1 eV, has peaks of 3.5 at 3.5 eV and 2.0 at 5.5 eV.", "The mean index rises by 0.2148 from 656 to 486 nm, for an Abbe number of 5.4, which doesn't count, since the crystal absorbs at or near those wavelengths.", "Sunlight (AM1.5G) offers 7.8 mA/cm² above the band gap of 2.38 eV, of which a film 500 nm thick on a mirror, with no reflection at its front, absorbs 7.3. With only the radiative loss of a perfect absorber with that gap, a film's efficiency would be 14.0%. That is as uncertain as the absorption near the edge.", "The shift exceeds the gap that it corrects, so the strength of the absorption near the edge is uncertain. Where that absorption is strong, the index is uncertain too, even at long wavelengths. In a magnet one shift for all transitions is crude, and those within an ion's own shell, which colour many such crystals, are missing. Its magnetic order, with its orbitals, has less symmetry than the given structure, and so adds to any difference between polarisations. Domains, or warmth, would average that part out.", "The remaining notes are on the crystal's structure and ground state.", "In its magnetic order, a distortion shifts atoms by up to 0.02 Å, which is averaged out in the structure that is given."]}, "run_times": {"this_property": ["HSE06 single point with band energies (80 atoms, 4 k-points, bands at 6 k-points, spin-polarised): 2.8 min on 32 vCPUs (AMD EPYC).", "r²SCAN+U single point with independent-particle optics (80 atoms, 40 k-points, 602 bands, k·p interpolation between the k-points, spin-polarised): 6.5 min on 32 vCPUs (AMD EPYC).", "r²SCAN+U single point with independent-particle optics (80 atoms, 40 k-points, 1 k-point for the optics, 178 empty bands, spin-polarised): 25 min on 16 vCPUs (AMD EPYC).", "Together these used 12 vCPU-hours."]}}